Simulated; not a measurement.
{"formula": "BaTiTeO6", "space_group": "P-31c", "property": "infrared spectrum", "method": {"name": "r²SCAN, from the harmonic vibrations at Γ and the Born charges", "program": "dft", "known_error": "In our tests of r²SCAN on 200 measured infrared and Raman lines of 41 crystals, half of the frequencies were within 1.6% and nine in ten within 7%, soft ones worst, but no intensity was compared with a measurement."}, "notes": ["By symmetry, the optical modes are 3A1g + 8Eg, seen in Raman spectra alone; 5A2u + 9Eu, seen in infrared spectra alone; and 4A1u + 5A2g, seen in neither.", "Only a few kinds of bond are examined in naming a mode's motion, so it may also stretch others.", "The lines are at their harmonic, transverse frequencies. Stability away from Γ wasn't calculated. Intensities are areas, averaged over directions and for a mole of the formula as it's written. A relative one has the largest as 100, and is null where symmetry forbids the line. Brackets give the direction of the field that is absorbed. Only the main shares of the kinetic energy are given.", "The values leave out spin–orbit coupling.", "The remaining notes are on the crystal's structure and ground state.", "In a wide-gap oxide of Ti, V, Nb, Ta, Mo or W, the gap in r²SCAN is typically 0 to 15% below the measured edge of absorption, by our tests."], "caution": "Some of these results are doubtful; see the notes after them.", "structure": {"cell": {"a": 5.233, "c": 11.494}, "sites": [["Ba", "2b", 0, 0, 0], ["Ti", "2c", "1/3", "2/3", 0.25], ["Te", "2d", "2/3", "1/3", 0.25], ["O", "12i", 0.0058, 0.3938, 0.6548]], "relaxed_in": "r²SCAN", "starting_structure": "a calculated one from the Alexandria database"}, "values": {"infrared_active_lines": 14, "strongest_line_cm-1": 423, "its_intensity_km_per_mol": 1952, "total_intensity_km_per_mol": 7746, "highest_polar_longitudinal_frequency_cm-1": 723, "lines": [{"frequency_cm-1": 61, "symmetry": "Eg", "relative_intensity": null, "raman_active": true, "kinetic_energy": "Te 47%, O 35%, Ti 17%"}, {"frequency_cm-1": 75, "symmetry": "Eu (⊥ c)", "relative_intensity": 0, "raman_active": false, "kinetic_energy": "Ba 100%"}, {"frequency_cm-1": 93, "symmetry": "Eu (⊥ c)", "relative_intensity": 7, "raman_active": false, "kinetic_energy": "Ba 66%, Te 16%"}, {"frequency_cm-1": 97, "symmetry": "A2g", "relative_intensity": null, "raman_active": false, "kinetic_energy": "Te 52%, O 38%"}, {"frequency_cm-1": 103, "symmetry": "A2u (∥ c)", "relative_intensity": 7, "raman_active": false, "kinetic_energy": "Ba 49%, Te 28%, O 21%"}, {"frequency_cm-1": 142, "symmetry": "A2g", "relative_intensity": null, "raman_active": false, "kinetic_energy": "Ti 67%, Te 26%"}, {"frequency_cm-1": 146, "symmetry": "A1u", "relative_intensity": null, "raman_active": false, "kinetic_energy": "Ba 98%"}, {"frequency_cm-1": 148, "symmetry": "A2u (∥ c)", "relative_intensity": 0, "raman_active": false, "kinetic_energy": "Ti 61%, Te 17%"}, {"frequency_cm-1": 185, "symmetry": "Eu (⊥ c)", "relative_intensity": 2, "raman_active": false, "kinetic_energy": "O 99%"}, {"frequency_cm-1": 196, "symmetry": "Eg", "relative_intensity": null, "raman_active": true, "kinetic_energy": "O 99%"}, {"frequency_cm-1": 242, "symmetry": "A2u (∥ c)", "relative_intensity": 2, "raman_active": false, "kinetic_energy": "O 82%"}, {"frequency_cm-1": 250, "symmetry": "A2g", "relative_intensity": null, "raman_active": false, "kinetic_energy": "O 89%"}, {"frequency_cm-1": 261, "symmetry": "A1u", "relative_intensity": null, "raman_active": false, "kinetic_energy": "O 99%"}, {"frequency_cm-1": 273, "symmetry": "A1g", "relative_intensity": null, "raman_active": true, "kinetic_energy": "O 100%"}, {"frequency_cm-1": 317, "symmetry": "Eu (⊥ c)", "relative_intensity": 87, "raman_active": false, "kinetic_energy": "O 80%"}, {"frequency_cm-1": 321, "symmetry": "Eg", "relative_intensity": null, "raman_active": true, "kinetic_energy": "O 80%"}, {"frequency_cm-1": 365, "symmetry": "Eu (⊥ c)", "relative_intensity": 19, "raman_active": false, "kinetic_energy": "Ti 64%, Te 21%, O 15%"}, {"frequency_cm-1": 365, "symmetry": "Eg", "relative_intensity": null, "raman_active": true, "kinetic_energy": "Ti 62%, Te 22%, O 16%"}, {"frequency_cm-1": 423, "symmetry": "Eu (⊥ c)", "relative_intensity": 100, "raman_active": false, "kinetic_energy": "O 88%", "motion": "stretches Ti–O"}, {"frequency_cm-1": 432, "symmetry": "Eg", "relative_intensity": null, "raman_active": true, "kinetic_energy": "O 90%", "motion": "stretches Ti–O"}, {"frequency_cm-1": 487, "symmetry": "Eu (⊥ c)", "relative_intensity": 85, "raman_active": false, "kinetic_energy": "O 92%", "motion": "stretches Ti–O"}, {"frequency_cm-1": 490, "symmetry": "Eg", "relative_intensity": null, "raman_active": true, "kinetic_energy": "O 92%", "motion": "stretches Ti–O"}, {"frequency_cm-1": 551, "symmetry": "A2u (∥ c)", "relative_intensity": 25, "raman_active": false, "kinetic_energy": "O 81%", "motion": "stretches Ti–O"}, {"frequency_cm-1": 561, "symmetry": "Eu (⊥ c)", "relative_intensity": 19, "raman_active": false, "kinetic_energy": "O 96%", "motion": "stretches Te–O"}, {"frequency_cm-1": 571, "symmetry": "Eg", "relative_intensity": null, "raman_active": true, "kinetic_energy": "O 95%", "motion": "stretches Te–O"}, {"frequency_cm-1": 571, "symmetry": "A2g", "relative_intensity": null, "raman_active": false, "kinetic_energy": "O 95%", "motion": "stretches Ti–O and Te–O"}, {"frequency_cm-1": 618, "symmetry": "A2u (∥ c)", "relative_intensity": 32, "raman_active": false, "kinetic_energy": "O 79%, Te 16%", "motion": "stretches Te–O"}, {"frequency_cm-1": 661, "symmetry": "A1g", "relative_intensity": null, "raman_active": true, "kinetic_energy": "O 100%", "motion": "stretches Ti–O"}, {"frequency_cm-1": 662, "symmetry": "A1u", "relative_intensity": null, "raman_active": false, "kinetic_energy": "O 100%", "motion": "stretches Ti–O"}, {"frequency_cm-1": 668, "symmetry": "Eu (⊥ c)", "relative_intensity": 12, "raman_active": false, "kinetic_energy": "O 93%", "motion": "stretches Te–O"}, {"frequency_cm-1": 674, "symmetry": "Eg", "relative_intensity": null, "raman_active": true, "kinetic_energy": "O 93%", "motion": "stretches Te–O"}, {"frequency_cm-1": 693, "symmetry": "A1g", "relative_intensity": null, "raman_active": true, "kinetic_energy": "O 100%", "motion": "stretches Te–O"}, {"frequency_cm-1": 693, "symmetry": "A1u", "relative_intensity": null, "raman_active": false, "kinetic_energy": "O 100%", "motion": "stretches Te–O"}, {"frequency_cm-1": 704, "symmetry": "A2g", "relative_intensity": null, "raman_active": false, "kinetic_energy": "O 71%, Te 15%", "motion": "stretches Te–O"}]}, "ground_state": {"method": "r²SCAN", "program": "dft", "energy_above_hull_meV_per_atom": 0, "magnetic_order": "none"}, "notes_on_the_results": {"notes": ["The second strongest line, at 317 cm⁻¹, is 87% as strong as the strongest, so a small error could make them change places.", "The Born charges, as means over directions and each element's atoms, are 2.89 for Ba, 4.65 for Ti, 4.91 for Te and −2.07 for O. A line's dipole needn't follow from the mean Born charges, since their principal values run from 2.87 to 5.54 for Ti, from 2.79 to 5.96 for Te and from −3.19 to −1.08 for O."]}, "run_times": {"this_property": ["r²SCAN DFPT Γ-point phonons, permittivity and Born charges with their ground state (18 atoms, 48 k-points, further k-points of its own for the field's response): 24 s on 16 vCPUs (AMD EPYC)."]}}